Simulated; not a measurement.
{"formula": "MnInMoF6", "space_group": "P-31c", "property": "infrared spectrum", "method": {"name": "r²SCAN+U (U = 1.7 eV on Mn and 2.7 eV on Mo), from the harmonic vibrations at Γ and the Born charges, with those charges from Berry phases, and with the electronic permittivity in HSE06", "program": "dft", "known_error": "In our tests of r²SCAN on 200 measured infrared and Raman lines of 41 crystals, half of the frequencies were within 1.6% and nine in ten within 7%, soft ones worst, but no intensity was compared with a measurement; none of those tests was on a magnet."}, "notes": ["In our tests HSE06's electronic permittivity was 5% below the measured one in MnO, and 7 to 25% below PBEsol+U's in four oxides.", "By symmetry, the optical modes are 3A1g + 8Eg, seen in Raman spectra alone; 5A2u + 9Eu, seen in infrared spectra alone; and 4A1u + 5A2g, seen in neither.", "Only a few kinds of bond are examined in naming a mode's motion, so it may also stretch others.", "The lines are at their harmonic, transverse frequencies. Stability away from Γ wasn't calculated. Intensities are areas, averaged over directions and for a mole of the formula as it's written. A relative one has the largest as 100, and is null where symmetry forbids the line. Brackets give the direction of the field that is absorbed. Only the main shares of the kinetic energy are given.", "The remaining notes are on the crystal's structure and ground state.", "The gap in r²SCAN+U may be too narrow, but a U on Mo or W can also open a gap in a crystal that is really a metal.", "r²SCAN+U can choose the wrong magnetic order, or give one to a crystal that really has none."], "caution": "The crystal's structure or ground state is in some doubt; see the notes after the results.", "structure": {"cell": {"a": 5.67, "c": 11.472}, "sites": [["Mn", "2c", "1/3", "2/3", 0.25], ["In", "2b", 0, 0, 0], ["Mo", "2d", "2/3", "1/3", 0.25], ["F", "12i", 0.0079, 0.3717, 0.6551]], "relaxed_in": "r²SCAN+U (U = 1.7 eV on Mn and 2.7 eV on Mo)", "starting_structure": "a calculated one from the Alexandria database"}, "values": {"infrared_active_lines": 14, "strongest_line_cm-1": 420, "its_intensity_km_per_mol": 794, "total_intensity_km_per_mol": 2425, "highest_polar_longitudinal_frequency_cm-1": 504, "lines": [{"frequency_cm-1": 37, "symmetry": "Eg", "relative_intensity": null, "raman_active": true, "kinetic_energy": "F 44%, Mo 36%, Mn 20%"}, {"frequency_cm-1": 47, "symmetry": "Eu (⊥ c)", "relative_intensity": 0, "raman_active": false, "kinetic_energy": "In 100%"}, {"frequency_cm-1": 54, "symmetry": "A2g", "relative_intensity": null, "raman_active": false, "kinetic_energy": "F 49%, Mo 37%"}, {"frequency_cm-1": 56, "symmetry": "A2u (∥ c)", "relative_intensity": 12, "raman_active": false, "kinetic_energy": "In 66%, F 20%"}, {"frequency_cm-1": 58, "symmetry": "Eu (⊥ c)", "relative_intensity": 10, "raman_active": false, "kinetic_energy": "In 69%, F 15%"}, {"frequency_cm-1": 88, "symmetry": "A1u", "relative_intensity": null, "raman_active": false, "kinetic_energy": "In 99%"}, {"frequency_cm-1": 99, "symmetry": "A2u (∥ c)", "relative_intensity": 2, "raman_active": false, "kinetic_energy": "F 66%, Mn 29%"}, {"frequency_cm-1": 106, "symmetry": "Eu (⊥ c)", "relative_intensity": 0, "raman_active": false, "kinetic_energy": "F 99%"}, {"frequency_cm-1": 109, "symmetry": "A2g", "relative_intensity": null, "raman_active": false, "kinetic_energy": "Mn 60%, F 28%"}, {"frequency_cm-1": 112, "symmetry": "Eg", "relative_intensity": null, "raman_active": true, "kinetic_energy": "F 99%"}, {"frequency_cm-1": 130, "symmetry": "A2u (∥ c)", "relative_intensity": 1, "raman_active": false, "kinetic_energy": "F 44%, Mn 29%, Mo 25%"}, {"frequency_cm-1": 148, "symmetry": "A2g", "relative_intensity": null, "raman_active": false, "kinetic_energy": "F 74%, Mo 25%"}, {"frequency_cm-1": 152, "symmetry": "A1u", "relative_intensity": null, "raman_active": false, "kinetic_energy": "F 99%"}, {"frequency_cm-1": 164, "symmetry": "A1g", "relative_intensity": null, "raman_active": true, "kinetic_energy": "F 100%"}, {"frequency_cm-1": 167, "symmetry": "Eu (⊥ c)", "relative_intensity": 8, "raman_active": false, "kinetic_energy": "F 86%"}, {"frequency_cm-1": 170, "symmetry": "Eg", "relative_intensity": null, "raman_active": true, "kinetic_energy": "F 86%"}, {"frequency_cm-1": 218, "symmetry": "Eu (⊥ c)", "relative_intensity": 2, "raman_active": false, "kinetic_energy": "F 43%, Mn 31%, Mo 26%"}, {"frequency_cm-1": 222, "symmetry": "Eg", "relative_intensity": null, "raman_active": true, "kinetic_energy": "Mn 37%, F 36%, Mo 27%"}, {"frequency_cm-1": 230, "symmetry": "Eu (⊥ c)", "relative_intensity": 12, "raman_active": false, "kinetic_energy": "F 90%", "motion": "stretches Mn–F"}, {"frequency_cm-1": 243, "symmetry": "Eg", "relative_intensity": null, "raman_active": true, "kinetic_energy": "F 94%", "motion": "stretches Mn–F"}, {"frequency_cm-1": 286, "symmetry": "A2u (∥ c)", "relative_intensity": 16, "raman_active": false, "kinetic_energy": "F 73%, Mn 25%", "motion": "stretches Mn–F"}, {"frequency_cm-1": 303, "symmetry": "A2g", "relative_intensity": null, "raman_active": false, "kinetic_energy": "F 79%, Mn 20%", "motion": "stretches Mn–F"}, {"frequency_cm-1": 324, "symmetry": "Eu (⊥ c)", "relative_intensity": 72, "raman_active": false, "kinetic_energy": "F 72%, Mn 27%", "motion": "stretches Mn–F"}, {"frequency_cm-1": 331, "symmetry": "Eg", "relative_intensity": null, "raman_active": true, "kinetic_energy": "F 73%, Mn 23%", "motion": "stretches Mn–F"}, {"frequency_cm-1": 369, "symmetry": "A1u", "relative_intensity": null, "raman_active": false, "kinetic_energy": "F 100%", "motion": "stretches Mn–F"}, {"frequency_cm-1": 371, "symmetry": "A1g", "relative_intensity": null, "raman_active": true, "kinetic_energy": "F 100%", "motion": "stretches Mn–F"}, {"frequency_cm-1": 398, "symmetry": "Eu (⊥ c)", "relative_intensity": 12, "raman_active": false, "kinetic_energy": "F 98%", "motion": "stretches Mo–F"}, {"frequency_cm-1": 406, "symmetry": "Eg", "relative_intensity": null, "raman_active": true, "kinetic_energy": "F 98%", "motion": "stretches Mo–F"}, {"frequency_cm-1": 420, "symmetry": "Eu (⊥ c)", "relative_intensity": 100, "raman_active": false, "kinetic_energy": "F 66%, Mo 33%", "motion": "stretches Mo–F"}, {"frequency_cm-1": 420, "symmetry": "A2u (∥ c)", "relative_intensity": 59, "raman_active": false, "kinetic_energy": "F 66%, Mo 32%", "motion": "stretches Mo–F"}, {"frequency_cm-1": 429, "symmetry": "Eg", "relative_intensity": null, "raman_active": true, "kinetic_energy": "F 68%, Mo 31%", "motion": "stretches Mo–F"}, {"frequency_cm-1": 488, "symmetry": "A1u", "relative_intensity": null, "raman_active": false, "kinetic_energy": "F 100%", "motion": "stretches Mo–F"}, {"frequency_cm-1": 488, "symmetry": "A1g", "relative_intensity": null, "raman_active": true, "kinetic_energy": "F 100%", "motion": "stretches Mo–F"}, {"frequency_cm-1": 494, "symmetry": "A2g", "relative_intensity": null, "raman_active": false, "kinetic_energy": "F 69%, Mo 26%", "motion": "stretches Mo–F"}]}, "ground_state": {"method": "r²SCAN+U", "program": "dft", "energy_above_hull_meV_per_atom": 65, "magnetic_order": "ferromagnetic", "kind_of_order_is_decided_in_this_method": false}, "notes_on_the_results": {"notes": ["The Born charges, as means over directions and each element's atoms, are 2.38 for Mn, 1.78 for In, 3.23 for Mo and −1.23 for F. A line's dipole needn't follow from the mean Born charges, since their principal values run from 1.55 to 2.24 for In and from −1.93 to −0.52 for F.", "The remaining notes are on the crystal's structure and ground state.", "The lowest calculated mixture of competing phases rests on the fitted energy of Mo, with which that metal's compounds are usually off by 0.1 eV for each of its atoms, and seldom by over 0.3. Alloys and other metal-rich compounds of Mo are left out in r²SCAN+U, and one of them might lower the mixture.", "The magnetic order is undecided, since the lowest states are too close to rank with confidence.", "The gap depends on the order: in r²SCAN+U and on the same k-points, another state, with opposed spins and no net moment, has a gap that is 0.28 eV wider."]}, "run_times": {"this_property": ["r²SCAN+U finite-difference Γ-point phonons with their ground state (18 atoms, 32 k-points, spin-polarised): 2.2 min on 16 vCPUs (Intel Xeon).", "r²SCAN+U single point with Berry-phase polarisation (18 atoms, 32 k-points, spin-polarised): 21 s on 4 vCPUs (Intel Xeon).", "r²SCAN+U single point with Berry-phase polarisation, 9 runs (18 atoms, 32 k-points, spin-polarised): 13 to 23 s each on 16 vCPUs (Intel Xeon), summing to 2.5 min.", "HSE06 single point (18 atoms, 12 k-points, spin-polarised): 28 s on 16 vCPUs (Intel Xeon).", "HSE06 DFPT permittivity and Born charges with their ground state (18 atoms, 12 k-points, further k-points of its own for the field's response, spin-polarised): 3.0 min on 32 vCPUs (Intel Xeon).", "Together these used 3.0 vCPU-hours."]}}